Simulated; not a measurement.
{"formula": "La4GaGe3", "space_group": "Pmm2", "property": "orbital make-up of the electronic states", "method": {"name": "r²SCAN, with Löwdin's projections of the states", "program": "our DFT code", "known_error": "In our tests on 61 crystals, our DFT code and VASP agreed within 0.05 eV on a centre and 1 point on a share nine times in ten, but another choice of orbitals often changes a share by 10 to 60% of itself, and typically moves a centre by 0.1 eV, or by 0.3 for an early metal's d and 0.7 for a metal's p."}, "notes": ["Our DFT code projects the states on free atoms' orbitals, made orthogonal by Löwdin's method, and our own script averages over energy, so counts and shares are approximate.", "A shell's centre is the mean energy of the middle 80% of its filled states, over all its element's atoms, and its marks are the means around their 10% and 90% points. Its count includes its share of the bonds, so a formally empty shell has one too.", "Energies are from the Fermi level, and states are counted down to −12 eV, or −17 for La 5d, Ga 4s, Ga 4p, Ge 4s and Ge 4p. A shell may have gaps between its marks, so its centre is a mean and needn't be a level. Weight in a distant band can pull a mark far out, and the centre too.", "Densities of states are of both spins, and are converged to about 5%, except beside narrow peaks and in dips. Those at the Fermi level are averaged over about 0.1 eV, so beside a steep edge they take in its tail.", "The rest of the states lies in shells that aren't named, such as most elements' outer s, or in no orbital, as between the atoms. Most metals' empty p shells aren't projected on, so their neighbours' counts and shares take in part of that weight.", "The d shell of La is wide enough to take in part of the neighbours' states, so its weight in the filled states and at the Fermi level can be too high.", "The f shell of La is empty in the free atom, so its count is mixed in from other states, and its weight in the filled states and at the Fermi level depends much on the projection.", "The remaining notes are on the crystal's structure and ground state.", "r²SCAN can give a metal moments that are too large, or that the real one lacks, and can choose the wrong order."], "structure": {"cell": {"a": 4.163, "b": 4.573, "c": 11.476}, "sites": [["La", "1a", 0, 0, 0], ["La", "1b", 0, 0.5, 0.4996], ["La", "1c", 0.5, 0, 0.2822], ["La", "1d", 0.5, 0.5, 0.7816], ["Ga", "1a", 0, 0, 0.7104], ["Ge", "1b", 0, 0.5, 0.2148], ["Ge", "1c", 0.5, 0, 0.5695], ["Ge", "1d", 0.5, 0.5, 0.0674]], "relaxed_in": "r²SCAN", "starting_structure": "a calculated one from the Alexandria database"}, "values": {"filled_shells": {"La 5d": {"electrons_per_atom": 2.1, "centre_eV": -1.76, "lower_mark_eV": -6.3, "upper_mark_eV": -0.3}, "La 4f": {"electrons_per_atom": 0.1, "centre_eV": -1.48, "lower_mark_eV": -4.7, "upper_mark_eV": -0.2}, "Ga 4s": {"electrons_per_atom": 1.1, "centre_eV": -5.95, "lower_mark_eV": -8.9, "upper_mark_eV": -3.2}, "Ga 4p": {"electrons_per_atom": 2.1, "centre_eV": -1.8, "lower_mark_eV": -6.2, "upper_mark_eV": -0.5}, "Ge 4s": {"electrons_per_atom": 1.3, "centre_eV": -8.38, "lower_mark_eV": -10.0, "upper_mark_eV": -5.4}, "Ge 4p": {"electrons_per_atom": 2.8, "centre_eV": -2.34, "lower_mark_eV": -5.1, "upper_mark_eV": -1.1}}, "states_at_the_fermi_level_per_eV_per_atom": 0.46, "mean_states_per_eV_per_atom_in_ranges_from_the_fermi_level": {"−1.5 to 0 eV": 0.64, "−0.3 to 0 eV": 0.45, "0 to 0.3 eV": 0.58, "0 to 1.5 eV": 0.77}, "shares_at_the_fermi_level_percent": {"La 5d": 65, "Ge 4p": 14, "La 4f": 7, "Ga 4p": 5, "Ge 4s": 2, "the rest": 6}, "states_at_the_fermi_level_per_eV_per_atom_of_its_element": {"La 5d": 0.6, "La 4f": 0.066, "Ga 4s": 0.014, "Ga 4p": 0.17, "Ge 4s": 0.025, "Ge 4p": 0.18}}, "ground_state": {"method": "r²SCAN", "program": "our DFT code", "energy_above_hull_meV_per_atom": 40, "magnetic_order": "antiferromagnetic"}, "notes_on_the_results": {"notes": ["Within 1.5 eV of the Fermi level the density of states, per eV and atom and averaged over about 0.1 eV, is highest (1.35) at the upper end of that range. Within 1.5 eV of the Fermi level it is lowest (0.40) at −1.10 eV."]}, "run_times": {"this_property": ["Our DFT code, r²SCAN single point with density of states (16 atoms, 216 k-points, 672-point k-mesh for the density of states, spin-polarised): 3.9 min on 16 vCPUs (AMD EPYC)."]}}